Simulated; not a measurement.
{"molecule": "IrCp(chd)", "what": "How (1,3-cyclohexadiene)(cyclopentadienyl)iridium ionises, takes up an electron and breaks into ions, in the gas", "formula": "C11H13Ir", "ligands": {"Cp": "cyclopentadienyl", "chd": "1,3-cyclohexadiene"}, "about": "Each species is calculated as one molecule in vacuum, in its lowest form found. Molecules are chosen to fill series, and some have never been made.", "series": ["The ions of MCp(chd), in the gas", "The ions of Ir(chd)X, in the gas", "The ions of IrCpL (L neutral), in the gas", "Ions by the loss of Cp from MCp(chd), in the gas", "Ions by the loss of X from Ir(chd)X, in the gas", "Ions by the loss of Cp from IrCpL (L neutral), in the gas", "Ions by the loss of chd from MCp(chd), in the gas", "Ions by the loss of chd from Ir(chd)X, in the gas", "Ions by the loss of L from IrCpL (L neutral), in the gas"], "method": {"program": "PySCF 2.15.1, with density fitting. Our own code converges most of its orbitals, by direct minimisation, moves the atoms, and does some of its sums in a faster order.", "structures": "Relaxed in ωB97X-D3(BJ) and def2-TZVP (def2-SVP on C and H past 12 atoms), with core potentials beyond Kr, and with diffuse s and p functions for an anion. Differences of its forces gave the harmonic vibrations. Hirshfeld's charges and spins rest on spherical, spin-restricted Hartree–Fock atoms in their ground configurations, with fractional fillings.", "search": "A neutral's shapes, conformers and spins were searched with the learned potential OrbMol-v2, and then with DFT. Each ion was relaxed in its likely spins, first in def2-SVP, from the neutral's structure, from forms that the potential proposed and, with up to 8 atoms, from stretched and bent ones. It's the lowest form that any start reached, even if its bonds changed. Other isomers weren't searched for, and may lie lower.", "energies": "Differences of single points on those structures, with all electrons and scalar relativity (X2C), in x2c-TZVPPall with diffuse s, p and d functions (on H, x2c-TZVPall with a diffuse s). Each electronic state is the lowest found in ωB97X-D3(BJ), and the other methods start from it. Open shells are unrestricted, and so is a singlet where that was found to lower it. The main method is ωB97M-V, whose VV10 term is added after convergence, and B2GP-PLYP is a double hybrid. Each species has the spin that is lowest in ωB97M-V, unless all three other functionals put another lower. PBE0, and r²SCAN more so, tend to spread a hole or an extra electron too widely, which makes such ions too stable. An anion counts only if it holds its electron, in ωB97M-V and at its own structure, since the energy of one that doesn't depends on the basis.", "shared_terms": "Every method's value includes the same spin–orbit shift, from two-component X2C with Boettger's screening, in a split-valence basis, with 30% exact and 70% non-collinear Slater exchange, whose spin part is scaled where a transition metal's spin would otherwise change. In tests that scaling itself lowered a state by up to 0.14 eV (2% of an ionisation energy), and which states had it isn't recorded. The shift can also miss much of a degenerate level's lowering, which matters most in small radicals of heavy metals. Adiabatic values and thresholds are for 0 K, with the same unscaled zero-point energies. Vertical ones have none. An affinity is positive where the anion lies below the neutral.", "neutrals_whose_search_was_refined_in_PBE0-D3(BJ)_in_dft": ["IrCp(chd)", "Ir(chd)", "Cp", "IrCp", "chd"]}, "checks_against_measurements": ["On 24 measured vertical ionisation energies of transition metals' compounds (d⁰ and d¹⁰ halides and oxides, metallocenes and two carbonyls), ωB97M-V is off by a mean of 0.22 eV (2.3%), which passes the limit of 5% that was set beforehand, as do its trends. It had no case like this one, so this counts as unchecked.", "On 23 measured adiabatic ionisation energies of transition metals' compounds (small oxides, carbonyls, Cp compounds and three monofluorides), ωB97M-V is off by a mean of 0.22 eV (2.9%), which passes the limit of 5% that was set beforehand, as do its trends. It had no case like this one, so this counts as unchecked.", "On 16 measured thresholds of dissociative ionisation (of halomethanes, three hydrides and three carbonyls), ωB97M-V is off by a mean of 0.25 eV (2.1%), which passes the limit of 3% that was set beforehand, as do its trends. It had no case like this one, so this counts as unchecked.", "Vertical affinities and the other thresholds have no check of their own."], "check_of_the_search": "120 of these molecules, of up to 25 atoms, were drawn at random and calculated again from other starts, with twice the search. Of 63 main-group ones, 59 kept their ionisation energies and adiabatic affinity within 0.05 eV (about 0.5% of an ionisation energy), and in 1 a value changed by over 0.2 eV or only one search found the ion. Of 57 with a transition metal, 54 kept their ionisation energies and adiabatic affinity within 0.05 eV (about 0.5% of an ionisation energy), and in none a value changed by over 0.2 eV or only one search found the ion.", "check_in_a_second_code": "Psi4 1.11 repeated ωB97M-V's single points for 56 small molecules drawn at random, from its own first guess and with no search for the electronic state. Of 99 adiabatic ionisation energies and affinities, 88 agree within 0.02 eV (about 0.2% of an ionisation energy, or 1% of an affinity), and 9 differ by over 0.1 eV. In 8 of those Psi4's total energies are the higher, as they would be if it stopped in a higher state. The median difference is 0.3 meV. ", "ionisation": {"vertical_ionisation_energy": {"eV": {"ωB97M-V": 7.24, "PBE0-D3(BJ)": 7.14, "r²SCAN-D4": 7.08, "B2GP-PLYP-D3(BJ)": 7.28}, "agreement": "They agree on its sign, and span 0.20 eV (3% of ωB97M-V's).", "of_which_eV": {"spin–orbit": -0.05}}, "adiabatic_ionisation_energy": {"eV": {"ωB97M-V": 6.74, "PBE0-D3(BJ)": 6.69, "r²SCAN-D4": 6.64, "B2GP-PLYP-D3(BJ)": 6.79}, "agreement": "They agree on its sign, and span 0.15 eV (2% of ωB97M-V's).", "of_which_eV": {"zero-point": 0.02, "spin–orbit": -0.05}}, "the_ion's_relaxation_from_the_neutral's_structure_in_ωB97M-V_eV": -0.53, "the_orbital_that_is_emptied_in_ωB97M-V": {"percent_on": {"C 2p": 50, "Ir 5d": 41}, "rms_radius_Å": 2.0, "without_that_electron_it_is_a": "doublet"}}, "attachment": {"notes": ["At the neutral's structure, IrCp(chd)⁻ isn't bound in these calculations, so no vertical affinity is given.", "No form of IrCp(chd)⁻ was found that holds its electron and lies less than 1 eV above IrCp(chd), in ωB97X-D3(BJ) and without zero-point energy."]}, "breaking": {"a_threshold_is": "The least energy that an electron has to bring, for two parts at rest in their lowest forms. An ion can appear later than that, since no barrier or rate of breaking is calculated, and attachment happens only at the molecule's resonances, which aren't calculated either. A negative threshold means that the step gives out energy. To break a bond into neutrals or an ion pair, an electron usually has to excite the molecule first, which can take several eV more than the energy given. Only the breaks that are listed were calculated, and another, such as one within a ligand or the loss of H2 or HX, may need less.", "breaks": [{"parts": [{"species": "Ir(chd)", "name": "(1,3-cyclohexadiene)iridium", "spins": {"Ir(chd)": "doublet", "Ir(chd)⁺": "singlet", "Ir(chd)⁻": "triplet"}, "in_ωB97M-V_eV": {"adiabatic ionisation energy": 5.97, "adiabatic electron affinity": 0.69}}, {"species": "Cp", "name": "cyclopentadienyl radical", "spins": {"Cp": "doublet", "Cp⁺": "triplet", "Cp⁻": "singlet"}, "in_ωB97M-V_eV": {"adiabatic ionisation energy": 8.32, "adiabatic electron affinity": 1.78}}], "thresholds": [{"bond dissociation energy at 0 K": "IrCp(chd) → Ir(chd) + Cp", "eV": {"ωB97M-V": 5.57, "PBE0-D3(BJ)": 5.45, "r²SCAN-D4": 5.21, "B2GP-PLYP-D3(BJ)": 5.71}, "agreement": "They agree on its sign, and span 0.50 eV (9% of ωB97M-V's).", "of_which_eV": {"zero-point": -0.22, "spin–orbit": -0.02}}, {"dissociative ionisation": "e⁻ + IrCp(chd) → Ir(chd)⁺ + Cp + 2 e⁻", "eV": {"ωB97M-V": 11.54, "PBE0-D3(BJ)": 11.47, "r²SCAN-D4": 11.38, "B2GP-PLYP-D3(BJ)": 11.68}, "agreement": "They agree on its sign, and span 0.30 eV (3% of ωB97M-V's).", "of_which_eV": {"zero-point": -0.18, "spin–orbit": 0.06}, "dissociation_energy_of_IrCp(chd)⁺_into_these_in_ωB97M-V_eV": 4.81}, {"dissociative ionisation": "e⁻ + IrCp(chd) → Ir(chd) + Cp⁺ + 2 e⁻", "eV": {"ωB97M-V": 13.89, "PBE0-D3(BJ)": 13.7, "r²SCAN-D4": 13.41, "B2GP-PLYP-D3(BJ)": 13.89}, "agreement": "They agree on its sign, and span 0.48 eV (3% of ωB97M-V's).", "of_which_eV": {"zero-point": -0.14, "spin–orbit": -0.02}, "dissociation_energy_of_IrCp(chd)⁺_into_these_in_ωB97M-V_eV": 7.16}, {"dissociative attachment": "e⁻ + IrCp(chd) → Ir(chd)⁻ + Cp", "eV": {"ωB97M-V": 4.88, "PBE0-D3(BJ)": 4.77, "r²SCAN-D4": 4.48, "B2GP-PLYP-D3(BJ)": 5.06}, "agreement": "They agree on its sign, and span 0.58 eV (12% of ωB97M-V's).", "of_which_eV": {"zero-point": -0.29, "spin–orbit": -0.01}}, {"dissociative attachment": "e⁻ + IrCp(chd) → Ir(chd) + Cp⁻", "eV": {"ωB97M-V": 3.79, "PBE0-D3(BJ)": 3.72, "r²SCAN-D4": 3.52, "B2GP-PLYP-D3(BJ)": 3.87}, "agreement": "They agree on its sign, and span 0.35 eV (9% of ωB97M-V's).", "of_which_eV": {"zero-point": -0.22, "spin–orbit": -0.02}}, {"ion pair": "e⁻ + IrCp(chd) → Ir(chd)⁺ + Cp⁻ + e⁻", "eV": {"ωB97M-V": 9.76, "PBE0-D3(BJ)": 9.74, "r²SCAN-D4": 9.69, "B2GP-PLYP-D3(BJ)": 9.84}, "agreement": "They agree on its sign, and span 0.15 eV (2% of ωB97M-V's).", "of_which_eV": {"zero-point": -0.18, "spin–orbit": 0.06}}]}, {"parts": [{"species": "IrCp", "name": "(cyclopentadienyl)iridium", "spins": {"IrCp": "triplet", "IrCp⁺": "doublet", "IrCp⁻": "quartet"}, "in_ωB97M-V_eV": {"adiabatic ionisation energy": 6.4, "adiabatic electron affinity": 1.08}}, {"species": "chd", "name": "1,3-cyclohexadiene", "spins": {"chd": "singlet", "chd⁺": "doublet"}, "in_ωB97M-V_eV": {"adiabatic ionisation energy": 7.93}, "notes": ["No form of chd⁻ was found that holds its electron and lies less than 1 eV above chd, in ωB97X-D3(BJ) and without zero-point energy."]}], "thresholds": [{"bond dissociation energy at 0 K": "IrCp(chd) → IrCp + chd", "eV": {"ωB97M-V": 4.75, "PBE0-D3(BJ)": 4.91, "r²SCAN-D4": 4.82, "B2GP-PLYP-D3(BJ)": 5.2}, "agreement": "They agree on its sign, and span 0.45 eV (9% of ωB97M-V's).", "of_which_eV": {"zero-point": -0.15, "spin–orbit": -0.08}}, {"dissociative ionisation": "e⁻ + IrCp(chd) → IrCp⁺ + chd + 2 e⁻", "eV": {"ωB97M-V": 11.15, "PBE0-D3(BJ)": 11.35, "r²SCAN-D4": 11.42, "B2GP-PLYP-D3(BJ)": 11.55}, "agreement": "They agree on its sign, and span 0.40 eV (4% of ωB97M-V's).", "of_which_eV": {"zero-point": -0.13, "spin–orbit": -0.07}, "dissociation_energy_of_IrCp(chd)⁺_into_these_in_ωB97M-V_eV": 4.41}, {"dissociative ionisation": "e⁻ + IrCp(chd) → IrCp + chd⁺ + 2 e⁻", "eV": {"ωB97M-V": 12.68, "PBE0-D3(BJ)": 12.71, "r²SCAN-D4": 12.54, "B2GP-PLYP-D3(BJ)": 13.21}, "agreement": "They agree on its sign, and span 0.67 eV (5% of ωB97M-V's).", "of_which_eV": {"zero-point": -0.18, "spin–orbit": -0.08}, "dissociation_energy_of_IrCp(chd)⁺_into_these_in_ωB97M-V_eV": 5.94}, {"dissociative attachment": "e⁻ + IrCp(chd) → IrCp⁻ + chd", "eV": {"ωB97M-V": 3.67, "PBE0-D3(BJ)": 3.8, "r²SCAN-D4": 3.62, "B2GP-PLYP-D3(BJ)": 4.07}, "agreement": "They agree on its sign, and span 0.45 eV (12% of ωB97M-V's).", "of_which_eV": {"zero-point": -0.17, "spin–orbit": 0.0}}, {"ion pair": "e⁻ + IrCp(chd) → IrCp⁻ + chd⁺ + e⁻", "eV": {"ωB97M-V": 11.6, "PBE0-D3(BJ)": 11.6, "r²SCAN-D4": 11.33, "B2GP-PLYP-D3(BJ)": 12.07}, "agreement": "They agree on its sign, and span 0.74 eV (6% of ωB97M-V's).", "of_which_eV": {"zero-point": -0.2, "spin–orbit": 0.0}}]}], "notes": ["In ωB97M-V the lowest dissociative ionisation here is e⁻ + IrCp(chd) → IrCp⁺ + chd + 2 e⁻, at 11.15 eV. Another is lower in r²SCAN-D4.", "In ωB97M-V the lowest dissociative attachment here is e⁻ + IrCp(chd) → IrCp⁻ + chd, at 3.67 eV. Another is lower in PBE0-D3(BJ), r²SCAN-D4 and B2GP-PLYP-D3(BJ)."]}, "structures": [{"species": "IrCp(chd)", "spin": "singlet", "in_ωB97X-D3(BJ)": {"parts": [{"part": "Ir", "count": 1, "Hirshfeld_charge_e": 0.15}, {"part": "Cp", "count": 1, "distances_Å": {"Ir–C": [2.189, 2.198, 2.198, 2.268, 2.268]}, "Hirshfeld_charge_e": -0.02}, {"part": "chd", "count": 1, "distances_Å": {"Ir–C": [2.106, 2.106, 2.117, 2.117]}, "Hirshfeld_charge_e": -0.13}], "angles_degrees": {"Cp–Ir–chd": [175]}, "zero_point_energy_eV": 5.77, "atoms_Å": "Ir 0.000 0.000 0.000; C 0.809 0.712 1.996; C -0.310 -0.163 2.170; C 0.029 -1.454 1.636; C 1.355 -1.344 1.091; C 1.838 -0.018 1.329; H 0.861 1.752 2.313; H -1.250 0.096 2.656; H -0.583 -2.353 1.675; H 1.911 -2.146 0.608; H 2.817 0.365 1.045; C -2.479 -0.399 -1.744; C -1.371 -1.185 -2.462; C -0.009 -0.680 -2.004; C 0.254 0.742 -1.955; C -0.780 1.476 -1.285; C -1.852 0.627 -0.810; H -3.146 0.107 -2.465; H -3.115 -1.075 -1.151; H -1.444 -2.260 -2.232; H -1.457 -1.093 -3.560; H 0.838 -1.301 -2.322; H 1.184 1.215 -2.282; H -0.689 2.543 -1.069; H -2.558 1.109 -0.122"}}, {"species": "IrCp(chd)⁺", "spin": "doublet", "⟨S²⟩_in_ωB97M-V": 0.76, "starts_relaxed": {"by the learned potential": 30, "by DFT": 2}, "in_ωB97X-D3(BJ)": {"parts": [{"part": "Ir", "count": 1, "Hirshfeld_charge_e": 0.28, "Hirshfeld_spin": 0.48}, {"part": "Cp", "count": 1, "distances_Å": {"Ir–C": [2.201, 2.202, 2.212, 2.213, 2.222]}, "Hirshfeld_charge_e": 0.35, "Hirshfeld_spin": 0.21}, {"part": "chd", "count": 1, "distances_Å": {"Ir–C": [2.153, 2.154, 2.167, 2.167]}, "Hirshfeld_charge_e": 0.37, "Hirshfeld_spin": 0.3}], "angles_degrees": {"Cp–Ir–chd": [164]}, "zero_point_energy_eV": 5.789, "atoms_Å": "Ir 0.000 0.000 0.000; C 0.819 0.851 1.871; C -0.238 -0.067 2.187; C 0.162 -1.369 1.743; C 1.439 -1.249 1.104; C 1.854 0.121 1.202; H 0.831 1.916 2.101; H -1.162 0.174 2.712; H -0.422 -2.285 1.838; H 2.010 -2.063 0.660; H 2.793 0.533 0.833; C -2.348 -0.234 -1.696; C -1.237 -1.034 -2.416; C 0.154 -0.505 -2.101; C 0.387 0.885 -1.925; C -0.646 1.627 -1.253; C -1.788 0.891 -0.839; H -3.042 0.219 -2.424; H -2.959 -0.894 -1.063; H -1.283 -2.099 -2.148; H -1.367 -0.989 -3.511; H 0.995 -1.110 -2.453; H 1.356 1.347 -2.129; H -0.469 2.659 -0.940; H -2.498 1.401 -0.183"}}], "run_times": ["ωB97X-D3(BJ) relaxations of a neutral species, with its vibrations, and its single points in four functionals and with spin–orbit coupling, and its ions at that structure, its Hartree–Fock orbitals and its dipole in small fields, in PySCF (25 atoms): 1,568 s on 16 vCPUs (AMD EPYC).", "search over the ions' shapes, conformers and spins, with the learned potential OrbMol-v2, 5 runs (10 to 25 atoms): 28 to 160 s each on 4 vCPUs (AMD EPYC, Intel Xeon).", "ωB97X-D3(BJ) relaxations of a cation, with its vibrations, and its single points in four functionals and with spin–orbit coupling, in PySCF (25 atoms): 3,739 s on 16 vCPUs (AMD EPYC).", "ωB97X-D3(BJ) relaxations of an anion, in PySCF (25 atoms): 985 s on 16 vCPUs (AMD EPYC).", "ωB97X-D3(BJ) relaxations of a neutral species, with its vibrations, and its single points in four functionals and with spin–orbit coupling, and its ions at that structure, its Hartree–Fock orbitals and its dipole in small fields, in PySCF, 2 runs (11 to 15 atoms): 1,302 to 1,460 s each on 8 vCPUs (AMD EPYC, Intel Xeon).", "ωB97X-D3(BJ) relaxations of a cation, with its vibrations, and its single points in four functionals and with spin–orbit coupling, in PySCF, 2 runs (11 to 15 atoms): 518 to 1,008 s each on 8 vCPUs (AMD EPYC).", "ωB97X-D3(BJ) relaxations of an anion, with its vibrations, and its single points in four functionals and with spin–orbit coupling, in PySCF, 2 runs (11 to 15 atoms): 1,280 to 1,558 s each on 8 vCPUs (AMD EPYC).", "ωB97X-D3(BJ) relaxations of a neutral species, with its vibrations, and its single points in four functionals and with spin–orbit coupling, and its ions at that structure, its Hartree–Fock orbitals and its dipole in small fields, in PySCF, 2 runs (10 to 14 atoms): 356 to 519 s each on 4 vCPUs (AMD EPYC).", "ωB97X-D3(BJ) relaxations of a cation, with its vibrations, and its single points in four functionals and with spin–orbit coupling, in PySCF, 2 runs (10 to 14 atoms): 268 to 537 s each on 4 vCPUs (AMD EPYC).", "ωB97X-D3(BJ) relaxations of an anion, with its vibrations, and its single points in four functionals and with spin–orbit coupling, in PySCF (10 atoms): 441 s on 4 vCPUs (AMD EPYC).", "ωB97X-D3(BJ) relaxations of an anion, in PySCF (14 atoms): 157 s on 4 vCPUs (AMD EPYC)."]}